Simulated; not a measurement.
{"formula": "TaVO5", "space_group": "P4/n", "property": "surface energy and band edges", "of": {"face": "(1 0 1)", "termination": "O, with half a plane of O at 0.69 Å and O at 1.43 Å beneath it as cut"}, "method": {"name": "r²SCAN on a slab, with HSE06 for the band edges that are marked so", "program": "dft", "known_error": "In our tests on ten faces, ionisation energies were on average 0.4 eV off in HSE06 and 0.8 in r²SCAN, and up to 1.1 and 1.7 too low (MgO), and seven faces' affinities 0.3 and 0.4 eV off on average, and up to 0.9 and 1.2; the surface energy is untested."}, "notes": ["The band edges are the crystal's own, and leave out the face's states in the gap.", "The cut isn't flat, but goes round some atoms.", "The cut breaks 7.6 Ta–O (1.99 to 2.17 Å) bonds per nm², for the two new faces together.", "The slab is bare and stoichiometric. A learned potential (PET-OMat) chose its cut and starting positions, from which r²SCAN relaxed it, with its middle held. A reconstruction may have been missed.", "The values leave out spin–orbit coupling.", "The remaining notes are on the crystal's structure and ground state.", "In our tests on thirteen oxides of pentavalent V, the gap in r²SCAN was from 13% narrower than the measured one to 30% wider, and more often wider."], "caution": "Some of these results are doubtful; see the notes after them.", "values": {"surface_energy_J_per_m2": 0.8, "ionisation_energy_eV": 8.84, "electron_affinity_eV": 6.53, "ionisation_energy_hse06_eV": 9.57, "electron_affinity_hse06_eV": 6.25, "gap_at_face_eV": 2.17, "filled_surface_states_above_valence_top_eV": 0.14, "tensile_surface_stress_averaged_over_directions_N_per_m": 1.3, "outer_atoms_move_out_from_slab_middle_A": {"O": 0.38}}, "structure": {"origin_choice": 2, "cell": {"a": 6.749, "c": 3.989}, "sites": [["Ta", "2c", 0.25, 0.25, 0.2886], ["V", "2a", 0.25, 0.75, 0], ["O", "2c", 0.25, 0.25, 0.7442], ["O", "8g", 0.0417, 0.719, 0.7636]], "relaxed_in": "r²SCAN", "starting_structure": "a calculated one from the Open Quantum Materials Database", "slab": {"atoms": 70, "thickness_A": 17.2, "surface_cell": {"a": 6.75, "b": 7.84, "gamma": 90.0}}}, "ground_state": {"method": "r²SCAN", "program": "dft", "energy_above_hull_meV_per_atom": 26, "magnetic_order": "none"}, "notes_on_the_results": {"notes": ["The surface stress isn't converged with thickness: a thinner slab gives 1.0 N/m.", "The remaining notes are on the crystal's structure and ground state.", "The crystal lies 26 meV per atom above another structure of this formula, a measured one (COD 1001386) in space group Pnma."]}, "run_times": {"this_property": ["The learned potential PET-OMat, first guess at the structure, which DFT may not use (14 atoms): 10 s on 4 vCPUs (Intel Xeon).", "The learned potential PET-OMat, screening and relaxations of candidate slabs, 3 runs (at most 128 atoms): from 89 s (1 face) to 12 min (13 faces) on 16 vCPUs (AMD EPYC), summing to 17 min.", "r²SCAN relaxation in a fixed cell, 6 runs (cell with vacuum): from 14 s (28 atoms, 15 k-points, 7 steps) to 44 s (70 atoms, 9 k-points, 7 steps) on 16 vCPUs (AMD EPYC), summing to 2.6 min.", "r²SCAN single point, 7 runs: from 6 s (14 atoms, 63 k-points) to 24 s (42 atoms, 4 k-points, cell with vacuum) on 4 vCPUs (AMD EPYC), summing to 1.7 min.", "r²SCAN single point, 5 runs (cell with vacuum): from 9 s (28 atoms, 18 k-points) to 22 s (70 atoms, 9 k-points) on 16 vCPUs (AMD EPYC), summing to 71 s.", "r²SCAN single point with band energies, 3 runs (cell with vacuum): from 22 s (70 atoms, 9 k-points, bands at 11 k-points) to 48 s (70 atoms, 9 k-points, bands at 20 k-points) on 16 vCPUs (AMD EPYC), summing to 1.7 min.", "r²SCAN single point with band energies, 2 runs (14 atoms, 54 k-points, bands at 1 k-point): 5 to 6 s each on 4 vCPUs (AMD EPYC).", "HSE06 single point with band energies (14 atoms, 54 k-points, bands at 3 k-points): 17 s on 16 vCPUs (AMD EPYC).", "HSE06 single point, 3 runs (cell with vacuum): from 22 s to 39 s (both of those: 42 atoms, 4 k-points) on 16 vCPUs (AMD EPYC), summing to 84 s.", "Together these used 6.6 vCPU-hours.", "These runs were for 3 cuts of its faces together."]}}